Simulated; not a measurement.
{"formula": "C6H17NO2P2", "space_group": "P-1", "property": "orbital make-up of the electronic states", "method": {"name": "r²SCAN+rVV10, with Löwdin's projections of the states", "program": "our DFT code", "known_error": "In our tests on 61 crystals, our DFT code and VASP agreed within 0.05 eV on a centre and 1 point on a share nine times in ten, but another choice of orbitals often changes a share by 10 to 60% of itself, and typically moves a centre by 0.1 eV, or by 0.3 for an early metal's d and 0.7 for a metal's p."}, "notes": ["Our DFT code projects the states on free atoms' orbitals, made orthogonal by Löwdin's method, and our own script averages over energy, so counts and shares are approximate.", "A shell's centre is the mean energy of the middle 80% of its filled states, over all its element's atoms, and its marks are the means around their 10% and 90% points. Its count includes its share of the bonds, so a formally empty shell has one too.", "What a shell has below the lowest energy that is counted, as in the 2s bands of N, O and F, is left out, so its count can be short.", "Energies are from the valence-band top, and states are counted down to −12 eV. A shell may have gaps between its marks, so its centre is a mean and needn't be a level. Weight in a distant band can pull a mark far out, and the centre too.", "The shares of the highest filled and the lowest empty state are means over any states that are degenerate with them. Those within 0.3 eV can differ, since a flatter band nearby can outweigh that state.", "The remaining notes are on the crystal's structure and ground state.", "In a crystal of molecules, the gap in r²SCAN+rVV10 was typically 35 to 45% narrower than by G₀W₀ in our tests."], "caution": "Some of these results are doubtful; see the notes after them.", "values": {"filled_shells": {"C 2p": {"electrons_per_atom": 3.4, "centre_eV": -4.76, "lower_mark_eV": -7.2, "upper_mark_eV": -2.2}, "H 1s": {"electrons_per_atom": 0.6, "centre_eV": -5.01, "lower_mark_eV": -8.2, "upper_mark_eV": -2.9}, "P 3p": {"electrons_per_atom": 1.6, "centre_eV": -4.54, "lower_mark_eV": -7.3, "upper_mark_eV": -3.1}, "O 2p": {"electrons_per_atom": 5.0, "centre_eV": -2.23, "lower_mark_eV": -5.1, "upper_mark_eV": -0.9}, "N 2p": {"electrons_per_atom": 3.7, "centre_eV": -3.87, "lower_mark_eV": -8.5, "upper_mark_eV": 0.0}}, "shares_within_0.3_eV_of_the_valence_band_top_percent": {"N 2p": 63, "H 1s": 14, "C 2p": 9, "O 2p": 6, "P 3p": 1, "the rest": 8}, "shares_within_0.3_eV_of_the_conduction_band_bottom_percent": {"H 1s": 34, "C 2p": 16, "P 3p": 12, "O 2p": 2, "N 2p": 1, "the rest": 34}, "shares_of_the_highest_filled_state_percent": {"N 2p": 67, "H 1s": 14, "C 2p": 7, "O 2p": 3, "P 3p": 1, "the rest": 7}, "shares_of_the_lowest_empty_state_percent": {"H 1s": 37, "C 2p": 14, "P 3p": 7, "O 2p": 2, "N 2p": 1, "the rest": 40}}, "structure": {"cell": {"a": 5.252, "b": 8.87, "c": 10.205, "alpha": 76.9, "beta": 89.85, "gamma": 87.19}, "sites": [["C", "2i", 0.1942, 0.4554, 0.1373], ["C", "2i", 0.2082, 0.2512, 0.3977], ["C", "2i", 0.2072, 0.5813, 0.3722], ["C", "2i", 0.2245, 0.1892, 0.8601], ["C", "2i", 0.2299, 0.0738, 0.6169], ["C", "2i", 0.2292, 0.8644, 0.8717], ["H", "2i", 0.0014, 0.2722, 0.4025], ["H", "2i", -0.0007, 0.5829, 0.3695], ["H", "2i", 0.013, 0.5403, 0.853], ["H", "2i", 0.0175, 0.1879, 0.8526], ["H", "2i", 0.0222, 0.0835, 0.6276], ["H", "2i", 0.0219, 0.881, 0.8627], ["H", "2i", 0.244, 0.1587, 0.3426], ["H", "2i", 0.2549, 0.3602, 0.0911], ["H", "2i", 0.2539, 0.5638, 0.0735], ["H", "2i", 0.2742, 0.9691, 0.5776], ["H", "2i", 0.2725, 0.5627, 0.4765], ["H", "2i", 0.2717, 0.6921, 0.3148], ["H", "2i", 0.2802, 0.1622, 0.9661], ["H", "2i", 0.2885, 0.3029, 0.8093], ["H", "2i", 0.2837, 0.8409, 0.9778], ["H", "2i", 0.2937, 0.7685, 0.8269], ["H", "2i", 0.4882, 0.7908, 0.4729], ["P", "2i", 0.3382, 0.428, 0.3011], ["P", "2i", 0.3653, 0.0407, 0.7855], ["O", "2i", 0.3483, 0.963, 0.2137], ["O", "2i", 0.3753, 0.5834, 0.7002], ["N", "2i", 0.3187, 0.2158, 0.5328]], "relaxed_in": "r²SCAN+rVV10", "starting_structure": "a calculated one from the Materials Project"}, "ground_state": {"method": "r²SCAN+rVV10", "program": "our DFT code", "energy_above_hull_meV_per_atom": 69, "magnetic_order": "none"}, "notes_on_the_results": {"notes": ["The rest of the states lies in shells that aren't named, such as most elements' outer s, or in no orbital, as between the atoms. At the lowest empty state it is so large that the named shells are a poor description."]}, "run_times": {"this_property": ["Our DFT code, r²SCAN+rVV10 single point with density of states (56 atoms, 45 k-points, 462-point k-mesh for the density of states): 78 s on 16 vCPUs (AMD EPYC)."]}}